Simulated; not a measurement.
{"series": "dissociative adsorption, as the cover of the other sites changes (reaction: In(CH₃)₃(g) → In(CH₃)₂* + CH₃*; crystal: Si; face: (001)-2×1; at the two atoms of one dimer (bare Si and bare Si))", "what_changes": "the cover of the other sites", "about": "These values are gathered from the members' own records, and the series may have further members that aren't given here. A pair of members is compared in the methods that have both. The methods disagree on it if two put it in opposite orders, each by more than any stated margin, and it's otherwise too close to tell if one is within that margin. Signs are counted likewise. A percentage is null where the mean size is within the margin. Agreement between methods doesn't show that they're right.", "quantities": [{"quantity": "the reaction energy, in eV", "methods_and_checks": ["Plane-wave PAW DFT on slabs in VASP 6.6.1, with no zero-point terms. A learned potential proposed the structures, r²SCAN+rVV10 converged them, and any other method is a single point on those. This sort of step missed our check against measurements. Against 3 measured activation energies of hydrides' and HCl's sticking on Si(001) and Ge(001), with zero-point terms added and the lowest of our mechanisms for each, r²SCAN+rVV10 was off by 0.33 eV on average (98% of their mean size), and too low in each. On the same structures the error was 0.26 eV (77%) in HSE06-D3(BJ), 0.21 eV (62%) in rev-vdW-DF2, 0.19 eV (57%) in RPBE. An apparent activation energy of sticking is only a rough measure of the saddle's energy from the gas. These checks, and any counts of repeated searches, are from calculations in our DFT code, another code. On our DFT code's structures for 81 cases, VASP's barriers and energies differed from that code's by a mean 0.016 eV in r²SCAN+rVV10 (1.4% of their mean size), by 0.009 eV or less in HSE06-D3(BJ) and RPBE (under 1%), and by 0.031 eV in rev-vdW-DF2 (3%). In the 38 quickest of 64 cases that were repeated whole, r²SCAN+rVV10's values differed by a median 0.013 eV (1%). But three of those searches ended with another path or site, and had values up to fourfold, or 1.5 eV, apart. RPBE has no dispersion term, so can put a state that dispersion binds, as it does a large adsorbed molecule, far too high. The methods' agreement is therefore also counted without it. A value “on a cluster” is a hybrid's on the slab, corrected to the named method on a cluster that is cut from it, and so isn't independent of that hybrid's."], "members": [{"member": "Cl", "r²SCAN+rVV10": -3.55, "HSE06-D3(BJ)": -3.63, "rev-vdW-DF2": -3.29, "RPBE": -2.22, "ωB97M-V on a cluster": -3.56}, {"member": "H", "r²SCAN+rVV10": -3.26, "HSE06-D3(BJ)": -3.38, "rev-vdW-DF2": -3.03, "RPBE": -2.31, "ωB97M-V on a cluster": -3.31}], "agreement": {"margin": 0.03, "all methods but RPBE and ωB97M-V on a cluster": {"on_each_member's_sign": {"agree": 2, "disagree": 0}, "on_each_pair's_order": {"agree": 1, "disagree": 0}}, "all methods": {"on_each_member's_sign": {"agree": 2, "disagree": 0}, "on_each_pair's_order": {"agree": 0, "disagree": 1}}, "HSE06-D3(BJ) against r²SCAN+rVV10": {"on_each_member's_sign": {"agree": 2, "disagree": 0}, "on_each_pair's_order": {"agree": 1, "disagree": 0}, "mean_difference": -0.1, "mean_absolute_difference_as_percent_of_the_mean_size": 2.9, "mean_absolute_difference_in_changes_between_members_as_percent_of_their_mean_size": 13.8}, "rev-vdW-DF2 against r²SCAN+rVV10": {"on_each_member's_sign": {"agree": 2, "disagree": 0}, "on_each_pair's_order": {"agree": 1, "disagree": 0}, "mean_difference": 0.245, "mean_absolute_difference_as_percent_of_the_mean_size": 7.2, "mean_absolute_difference_in_changes_between_members_as_percent_of_their_mean_size": 10.3}, "RPBE against r²SCAN+rVV10": {"on_each_member's_sign": {"agree": 2, "disagree": 0}, "on_each_pair's_order": {"agree": 0, "disagree": 1}, "mean_difference": 1.14, "mean_absolute_difference_as_percent_of_the_mean_size": 33.5, "mean_absolute_difference_in_changes_between_members_as_percent_of_their_mean_size": 131.0}, "ωB97M-V on a cluster against r²SCAN+rVV10": {"on_each_member's_sign": {"agree": 2, "disagree": 0}, "on_each_pair's_order": {"agree": 1, "disagree": 0}, "mean_difference": -0.03, "mean_absolute_difference_as_percent_of_the_mean_size": 0.9, "mean_absolute_difference_in_changes_between_members_as_percent_of_their_mean_size": 13.8}}}]}